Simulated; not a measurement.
{"formula": "Cu2InAlTe4", "space_group": "I-42m", "property": "electric field gradients and quadrupole couplings", "method": {"name": "r²SCAN+rVV10", "program": "dft", "known_error": "In our tests on 74 crystals, 83 quadrupole couplings of various elements lay typically 10% from the measured ones, and within 25% four times in five, though small ones can be far off."}, "notes": ["The gradients are for atoms at rest. Vzz is the tensor's principal value of largest size. A coupling is the size of eQVzz/h, for the isotope's tabulated quadrupole moment Q (Stone, IAEA, INDC(NDS)-0833, 2021).", "Spin–orbit coupling is left out, which can move the gradients at and beside In and Te. In our tests it moved some heavy elements' by next to nothing, and Bi's in Bi₂Se₃ by over half.", "The remaining notes are on the crystal's structure and ground state.", "r²SCAN+rVV10 puts Cu's and Ag's filled d levels too high, so such a compound's gap is typically 0.6 to 1.1 eV too narrow, and can close.", "With spin–orbit coupling a gap in r²SCAN+rVV10 is usually too narrow, so it needn't be nearer the real one than the gap without."], "values": {"sites": {"Cu": {"Vzz_1e21_V_per_m2": -0.6, "asymmetry": 0.0, "Vzz_axis": "along c", "isotope": "63Cu", "quadrupole_coupling_size_MHz": 3.21, "highest_NQR_line_MHz": 1.61}, "In": {"Vzz_1e21_V_per_m2": 1.04, "asymmetry": 0.0, "isotope": "115In", "quadrupole_coupling_size_MHz": 19.4, "highest_NQR_line_MHz": 3.24}, "Al": {"Vzz_1e21_V_per_m2": -0.37, "asymmetry": 0.0, "isotope": "27Al", "quadrupole_coupling_size_MHz": 1.3, "highest_NQR_line_MHz": 0.389}, "Te": {"Vzz_1e21_V_per_m2": -22.9, "asymmetry": 0.75}}}, "structure": {"cell": {"a": 6.1, "c": 12.197}, "sites": [["Cu", "4d", 0, 0.5, 0.25], ["In", "2a", 0, 0, 0], ["Al", "2b", 0, 0, 0.5], ["Te", "8i", 0.2372, 0.2372, 0.3638]], "relaxed_in": "r²SCAN+rVV10", "starting_structure": "a calculated one from the Alexandria database"}, "ground_state": {"method": "r²SCAN+rVV10", "program": "dft", "energy_above_hull_meV_per_atom": 3, "magnetic_order": "none"}, "notes_on_the_results": {"notes": ["By Löwdin's projections, Cu's d orbitals hold 9.85 electrons, and dxy + dx²−y² − (dxz + dyz)/2 − dz² is −0.02, with z along the axis of Vzz. These counts move charge from anions to cations, so they compare only between sites with like neighbours, and to about 0.03 electron. A positive imbalance makes Vzz more positive, but uneven p orbitals, which aren't counted, often outweigh it."]}, "run_times": {"this_property": ["r²SCAN+rVV10 single point with electric field gradients (8 atoms, 200 k-points): 23 s on 4 vCPUs (AMD EPYC).", "r²SCAN+rVV10 single point (8 atoms, 200 k-points): 27 s on 4 vCPUs (AMD EPYC).", "Together these used 3.3 vCPU-minutes."]}}